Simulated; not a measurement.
{"formula": "Y3CuSnS7", "space_group": "P6_3", "property": "Seebeck coefficient against doping and temperature", "of": {"carriers": "electrons"}, "method": {"name": "Boltzmann equation at a constant relaxation time, on r²SCAN's bands with spin–orbit coupling", "program": "The DFT code and BoltzTraP2 26.3.1", "known_error": "In our only tests with gaps over 1 eV in r²SCAN, on three oxides and TiCoSb, whose gaps reach 2.2 eV, it fell short of all 14 measured coefficients, typically by a third. Our checks add no k-points between the lines that a note describes, so a value can occasionally be off by several times what they show, above all where many bands cross near an edge, as in a supercell."}, "notes": ["Each mass is that of one parabolic band with as many electrons and the same conductivity or Seebeck coefficient.", "The values without an axis are for grains of all orientations side by side.", "While one sign of carrier conducts, the coefficient depends on how the relaxation time changes with energy, and not on its length. The second set of values has scattering in proportion to the density of states, which in doped crystals missed measurements by more, nearly always falling short, and sometimes had the wrong sign.", "The highest power factor is sought among the dopings of 10¹⁷ to 10²¹ per cm³ that give the coefficient the carriers' own sign, and leave the Fermi level within 0.5 eV of the gap.", "Doping only moves the Fermi level in the static crystal's bands, which is crude at 10²¹ per cm³. Phonon drag and polarons are left out, and whether the crystal can be so doped or so heated isn't calculated.", "The remaining notes are on the crystal's structure and ground state.", "r²SCAN puts Cu's and Ag's filled d levels too high, so such a compound's gap is typically 0.6 to 1.1 eV too narrow, and can close."], "values": {"net_doping_per_cm3": [1e+18, 1e+19, 1e+20, 1e+21], "seebeck_coefficient_microvolt_per_K": {"300 K": [-546, -350, -165, -51], "600 K": [-641, -443, -250, -83], "900 K": [-687, -488, -292, -104]}, "seebeck_coefficient_with_scattering_by_density_of_states_microvolt_per_K": {"300 K": [-493, -296, -111, -22], "600 K": [-578, -380, -188, -50], "900 K": [-633, -435, -240, -72]}, "seebeck_coefficient_by_axis_microvolt_per_K": {"a": {"300 K": [-538, -342, -158, -17], "600 K": [-618, -420, -226, -44], "900 K": [-657, -459, -262, -68]}, "c": {"300 K": [-550, -353, -168, -61], "600 K": [-650, -452, -260, -93], "900 K": [-697, -498, -302, -113]}}, "conductivity_over_relaxation_time_1e18_per_ohm_m_s": {"300 K": [0.036, 0.36, 3.5, 24], "600 K": [0.029, 0.29, 2.8, 21], "900 K": [0.024, 0.23, 2.3, 18]}, "conductivity_over_relaxation_time_by_axis_1e18_per_ohm_m_s": {"a": {"300 K": [0.018, 0.17, 1.6, 8.2], "600 K": [0.013, 0.13, 1.2, 6.5], "900 K": [0.009, 0.09, 0.85, 5.2]}, "c": {"300 K": [0.073, 0.73, 7.1, 54], "600 K": [0.063, 0.62, 6.1, 49], "900 K": [0.053, 0.52, 5.1, 42]}}, "undoped_seebeck_coefficient_microvolt_per_K": {"900 K": -740}, "undoped_seebeck_coefficient_with_scattering_by_density_of_states_microvolt_per_K": {"900 K": -777}, "undoped_seebeck_coefficient_by_axis_microvolt_per_K": {"a": {"900 K": -184}, "c": {"900 K": -1046}}, "undoped_conductivity_over_relaxation_time_1e18_per_ohm_m_s": {"900 K": 0.00011}, "undoped_conductivity_over_relaxation_time_by_axis_1e18_per_ohm_m_s": {"a": {"900 K": 5.6e-05}, "c": {"900 K": 0.00021}}, "undoped_carriers_of_each_sign_per_cm3": {"900 K": 3700000000000000.0}, "fermi_level_above_the_conduction_band_bottom_eV": {"300 K": [-0.1, -0.04, 0.04, 0.18], "600 K": [-0.26, -0.14, -0.02, 0.17], "900 K": [-0.45, -0.27, -0.09, 0.14]}, "conductivity_mass_in_electron_masses": {"300 K": [0.78, 0.78, 0.81, 1.2], "600 K": [0.96, 0.96, 1.0, 1.4], "900 K": [1.2, 1.2, 1.2, 1.6]}, "seebeck_mass_in_electron_masses": {"300 K": [1.5, 1.5, 1.5, 1.7], "600 K": [1.6, 1.6, 1.6, 1.4], "900 K": [1.5, 1.5, 1.5, 1.3]}, "highest_power_factor_over_relaxation_time_1e10_W_per_m_K2_s": {"300 K": 9.6, "600 K": 21, "900 K": 26}, "doping_at_that_power_factor_per_cm3": {"300 K": 1e+20, "600 K": 3e+20, "900 K": 4e+20}, "seebeck_coefficient_at_that_power_factor_microvolt_per_K": {"300 K": -144, "600 K": -162, "900 K": -181}, "gap_of_these_bands_eV": 1.83}, "structure": {"cell": {"a": 9.736, "c": 6.259}, "sites": [["Y", "6c", 0.1526, 0.3602, 0], ["Cu", "2a", 0, 0, 0.3847], ["Sn", "2b", "1/3", "2/3", 0.5648], ["S", "2b", "1/3", "2/3", 0.184], ["S", "6c", 0.0831, 0.5612, 0.7449], ["S", "6c", 0.1161, 0.2607, 0.4173]], "relaxed_in": "r²SCAN", "starting_structure": "a calculated one from the Materials Project"}, "ground_state": {"method": "r²SCAN", "program": "dft", "energy_above_hull_meV_per_atom": 15, "magnetic_order": "none"}, "notes_on_the_results": {"notes": ["The bands have a gap of 1.83 eV, against a gap of 1.84 eV without spin–orbit coupling.", "Within 0.3 eV of their bottom, the conduction bands have minima at a point near k = (0, 0, 0.35) (2 valleys). Here k is in the reciprocal axes of the conventional cell. Valleys with a barrier of under 15 meV between them count as one. Where two bands cross, the interpolation can make the crossing look like a valley.", "The sums count the calculated bands' states within 1.2 eV of the band edges, with BoltzTraP2's limit on the Fermi function's argument (fd._FD_XMAX) set to 60. For the second set, our script finds the mean squared velocity at each energy in bins of 0.005 meV, on up to eight randomly shifted k-meshes.", "BoltzTraP2 interpolated the bands from 610 k-points that symmetry leaves distinct, and misses further points near the edges by about 2 meV. The crystal's lattice planes lie up to 8.4 Å apart, so each k-point near a band edge was put on a line of 16 across the zone, at right angles to those planes. As a check, the sums were repeated with lines of half as many, with other random shifts. That changes the given tables of Seebeck coefficients and conductivities by 2% or less, with a coefficient's size taken as at least 86 μV/K and at most 500.", "The undoped values hang on the gap, and the coefficient above all on the assumption that electrons and holes have the same relaxation time. At 900 K they hold only for a perfect crystal, since a real one's defects can outnumber so few carriers. At 300 and 600 K so few carriers cross the gap that they aren't given."]}, "run_times": {"this_property": ["r²SCAN+SOC single point with band energies, 4 runs (24 atoms, 36 k-points): from 39 s (bands at 16 k-points) to 2.7 min (bands at 92 k-points) on 16 vCPUs (AMD EPYC), summing to 6.0 min.", "r²SCAN+SOC single point with band energies, 3 runs (24 atoms, 36 k-points, bands at 148 k-points): 3.7 to 13 min each on 16 vCPUs (Intel Xeon), summing to 26 min.", "BoltzTraP2, band interpolation and Boltzmann transport, 2 runs (24 atoms, 32 bands): 55 s (610 irreducible k-points) and 59 s (460 irreducible k-points) on 4 vCPUs (AMD EPYC).", "BoltzTraP2, band interpolation and search for valleys (24 atoms, 32 bands, 172 irreducible k-points): 5 s on 4 vCPUs (AMD EPYC).", "Together these used 8.7 vCPU-hours."]}}